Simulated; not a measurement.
{"material": "perovskite SrTiO₃ with 7 Ca for Sr in 8 formula units, with its cations in a quasi-random order, stress-free", "wanted": "its permittivity, soft modes and gap, as a capacitor's dielectric", "series": ["perovskite SrTiO₃ with 7 M for Sr in 8 formula units, with its cations in a quasi-random order, stress-free: M changes", "perovskite SrTiO₃ with n times 1 Ca for Sr, with its cations in a quasi-random order, stress-free: the share changes", "perovskite ATiO₃ with 7 Ca for A in 8 formula units, with its cations in a quasi-random order, stress-free: A changes"], "method": "Plane-wave PAW DFT in VASP 6.6.1 (a patched build, r10), at 0 K and without spin, in a neutral periodic cell, SrCa₇Ti₈O₂₄. It has a cutoff of 600 eV, mostly the GW potentials, a correction for Pulay stress, and 8 k-points, moved a quarter of a step off Γ. Its cations' order is the one in that cell whose pair correlations are nearest to a random alloy's. The learned potential PET-MAD searched for distortions from 34 shaken starts, and PBEsol relaxed its lowest 3 minima and went on from the lowest. Each functional relaxed the atoms and the lattice itself, and went on downhill wherever a vibration at Γ was unstable, alone or with a strain, whose stiffness was taken from the learned potential. So only distortions with this cell's period were tried. Force constants are by central differences: along all 117 directions in PBEsol, and along the soft and polar ones (23 in r²SCAN+rVV10 and 22 in the LDA) in the others, with PBEsol's between the rest. Optical permittivities and Born charges are by perturbation theory, which VASP doesn't have for meta-GGAs. So each permittivity that is labelled r²SCAN+rVV10 has that functional's structure and forces, but PBEsol's optical part and Born charges on that structure. For fields of 1 MV/cm, the atoms are relaxed at fixed strain under the field's forces on their zero-field Born charges, with the symmetry that the field leaves. Gaps are on a finer mesh through Γ. A hybrid's is for the r²SCAN+rVV10 structure, as PBEsol's gap there plus the hybrid's change from it on a coarse mesh. The dielectric-dependent hybrid is PBE0 with its share of exact exchange set to 1 over PBEsol's mean optical permittivity there.", "definitions": "Permittivities are relative and at fixed strain, for one domain with classical ions at 0 K, and have no part from moving walls, hopping defects or carriers. a, b and c are the conventional axes of the ideal perovskite structure, as this cell deforms them. Where it shears them, values along a, b and c are along the three perpendicular directions that lie nearest to them. A mean is a third of the trace. A numerical range is for every force constant being 0.1 eV/Å² stiffer or softer, and a permittivity is given as over a value where a direction that carries a dipole is too flat to resolve. The permittivity between two fields is the change in electric displacement over the change in field, each applied to the relaxed cell. An axis's soft mode is the lowest transverse vibration that gives at least a tenth of the ions' permittivity along it, or else the one that gives most. Where several give about a tenth, a slight change in the forces can change which that is. A negative frequency is an imaginary one. A polar distortion is one that allows a polarisation which the ions on their ideal sites wouldn't, and may be only a dopant's off-centring. Shifts are from the nearest ideal sites, less the anions' mean shift. Their polarisation has no part from the electrons, and includes that of the atoms that move around a dopant or vacancy, which isn't ferroelectricity. Space groups hold within 0.012 Å, and coordinations are Hoppe's effective ones. A cell's framework is the bonds of the cations on Ti's sites, up to 1.3 times each one's mean length. The cell counts as its phase while it keeps most of the ideal framework's bonds, gains few others, and keeps roughly its shape, so it may be tilted, distorted, or rebuilt around a dopant.", "known_errors": ["Against measurements, where the first method is judged by marks that were set beforehand. In these checks alone, a cell with any polar distortion counts as having a 1/ε of 0, since none of the measured crystals is ferroelectric.", "1/ε of titanates and KTaO₃ at room temperature, in r²SCAN+rVV10, PBEsol and the LDA: 5 values are off by a mean 46%, 61% and 32%, or with signs −43%, −61% and −12% (mark 20%). That misses. Scored again afterwards, with each polar cell's own permittivity: 5 values are off by a mean 36%, 42% and 32%, or with signs −33%, −41% and −12%.", "1/ε of rutile, titanates and BaZrO₃ under 50 K, in r²SCAN+rVV10, PBEsol and the LDA: 6 values are off by a mean 32%, 49% and 31%, or with signs −27%, −49% and −2.7% (mark 20%). That misses.", "1/ε between undoped oxides or their axes, in r²SCAN+rVV10, PBEsol and the LDA: 20 changes are off by 23%, 24% and 26% of their mean size (mark 50%); the sign is right in 20, 20 and 20 of 20 (mark 80%). That passes. Scored again afterwards, with each polar cell's own permittivity: 20 changes are off by 24%, 26% and 26% of their mean size; the sign is right in 20, 19 and 20 of 20.", "1/ε with doping or alloying, in rutile, perovskites and MgO, where Al in rutile has only a sign, in r²SCAN+rVV10, PBEsol and the LDA: 7 changes are off by 132%, 122% and 136% of their mean size (mark 50%); the sign is right in 8, 5 and 7 of 10 (mark 80%). That misses. Scored again afterwards, with each polar cell's own permittivity: 7 changes are off by 62%, 72% and 63% of their mean size; the sign is right in 8, 6 and 7 of 10.", "Whether a crystal, alloy or strained film is ferroelectric when cold, in r²SCAN+rVV10, PBEsol and the LDA: it's right in 17, 15 and 17 of 19 (mark 80%). That passes.", "SrTiO₃'s permittivity between ±1 MV/cm at room temperature, from a fit that is probably extrapolated, and which of two directions in rutile a field lowers more, in r²SCAN+rVV10, PBEsol and the LDA: 1 value is off by 39%, 54% and 17%, or with signs 39%, 54% and 17% (mark 30%); the sign is right in 1, 1 and 1 of 1 (mark 100%). That misses.", "Undoped oxides' soft modes at room temperature, in r²SCAN+rVV10, PBEsol and the LDA: 11 values are off by a mean 17%, 27% and 15%, or with signs −14%, −27% and −9% (mark 15%). That misses.", "Undoped oxides' lattice constants at room temperature, in r²SCAN+rVV10, PBEsol and the LDA: 12 values are off by a mean 0.2%, 0.3% and 1.2%, or with signs −0.2%, −0.3% and −1.2% (mark 0.5%). That passes.", "Undoped oxides' optical permittivity, which for the first method is PBEsol's on its structure, in r²SCAN+rVV10, PBEsol and the LDA: 7 values are off by a mean 15%, 16% and 15%, or with signs 15%, 16% and 15% (mark 10%). That misses.", "Undoped oxides' gaps, mostly optical ones, in HSE06, the dielectric-dependent hybrid, r²SCAN+rVV10, PBEsol and the LDA: 18 values are off by a mean 8%, 6%, 29%, 42% and 40%, or with signs −2.6%, 3.0%, −29%, −42% and −40% (mark 10%); 11 changes are off by 38%, 20%, 38%, 48% and 43% of their mean size (mark 50%); the sign is right in 10, 11, 10, 9 and 10 of 11 (mark 80%). That passes.", "Undoped SrTiO₃ is slightly ferroelectric here in r²SCAN+rVV10 and PBEsol, but not in the LDA, so a change that undoes this can raise its permittivity. The real crystal isn't polar even when cold, because of its ions' quantum motion, which is left out here.", "A ferroelectric cell's permittivity is that of one frozen domain. So a dopant or strain that makes it more polar can lower it here, and yet raise it at room temperature, by bringing the Curie point nearer. No such permittivity has a check against measurements.", "A finer k-mesh moved a soft mode's force constant by up to 0.1 eV/Å² in rutile, anatase and SrTiO₃, which is about 3% of a permittivity of 100, and 30% of one of 1,000. Equivalent axes can differ by as much. Four cases were repeated whole on finer meshes, which moved their gaps by under 1%.", "In the first 63 repeats in Quantum ESPRESSO, with other potentials, PBEsol's 1/ε differed by a median 3%. Soft crystals differed more: KTaO₃'s permittivity was about 330 here and 2,500 there, and BaO's 109 and 75.", "A doped cell is one arrangement, and not an average over them. So the arrangement, and the cell's shape, can decide the sign of a change, and of a trend with the share.", "The learned potential slightly favours polar forms. Of the first 135 cells that were searched again from another seed, two ended lower, by 1 and 4 meV per formula unit. "], "doubts": ["Some of these results are doubtful; see the notes after them."], "static_permittivity_along_a_b_c": {"r²SCAN+rVV10": [760, 343, 270], "PBEsol": [720, 520, 359], "LDA": [257, 178, 183]}, "principal_static_permittivities": {"r²SCAN+rVV10": [260, 343, 770], "PBEsol": [288, 520, 790], "LDA": [178, 180, 260]}, "optical_permittivity_along_a_b_c": {"PBEsol on the r²SCAN+rVV10 structure": [6.25, 6.29, 6.27], "PBEsol": [6.21, 6.28, 6.25], "LDA": [6.28, 6.31, 6.32]}, "along a (the most polarisable axis in PBEsol)": {"static_permittivity's_numerical_range": {"r²SCAN+rVV10": [580, 1140], "PBEsol": [540, 1090], "LDA": [235, 285]}, "permittivity_between_fields_of_±1_MV_per_cm": {"r²SCAN+rVV10": 209, "PBEsol": 225, "LDA": 162}, "polarisation_gained_in_each_field_uC_per_cm2": {"r²SCAN+rVV10": [22.09, 14.78], "PBEsol": [26.5, 13.18], "LDA": [14.85, 13.73]}, "energy_stored_in_each_field_J_per_cm3": {"r²SCAN+rVV10": [6.42, 5.11], "PBEsol": [5.63, 4.74], "LDA": [6.07, 5.58]}}, "soft_mode_along_a_b_c_per_cm": {"r²SCAN+rVV10": [51, 65, 89], "PBEsol": [49, 54, 49], "LDA": [87, 87, 109]}, "its_share_of_the_ions'_permittivity": {"r²SCAN+rVV10": [0.92, 0.4, 0.61], "PBEsol": [0.89, 0.6, 0.27], "LDA": [0.46, 0.15, 0.13]}, "the_cell's_lowest_and_highest_optical_vibration_per_cm": {"PBEsol": [50, 801]}, "gap_eV": {"r²SCAN+rVV10": 2.79, "PBEsol": 2.41, "LDA": 2.38, "HSE06": 3.94, "dielectric-dependent hybrid": 3.85}, "dielectric-dependent_hybrid's_share_of_exact_exchange": 0.16, "space_group": {"r²SCAN+rVV10": "Pm, with a polar distortion", "PBEsol": "Pm, with a polar distortion", "LDA": "Pm, with a polar distortion"}, "a_b_c_A": {"r²SCAN+rVV10": [3.824, 3.815, 3.826], "PBEsol": [3.821, 3.808, 3.822], "LDA": [3.783, 3.771, 3.785]}, "angles_deg": {"r²SCAN+rVV10": [90.0, 90.7, 90.0], "PBEsol": [90.0, 90.8, 90.0], "LDA": [90.0, 90.9, 90.0]}, "volume_per_formula_unit_A3": {"r²SCAN+rVV10": 55.82, "PBEsol": 55.6, "LDA": 53.99}, "mean_polar_shift_of_Ti_along_a_b_c_A": {"r²SCAN+rVV10": [-0.019, 0.0, 0.029], "PBEsol": [-0.032, 0.0, 0.031], "LDA": [-0.007, 0.0, 0.015]}, "mean_angle_at_the_anions_that_join_octahedra_deg": {"r²SCAN+rVV10": 156.0, "PBEsol": 155.3, "LDA": 154.6}, "what_explains_them_in_r²SCAN+rVV10": {"by_element": {"Ca": {"mean_bond_A": 2.484, "shortest_bond_A": 2.329, "coordination": 7.9, "largest_shift_A": 0.26, "mean_PBEsol_born_charge_along_a_b_c_e": [2.43, 2.43, 2.5]}, "Sr": {"mean_bond_A": 2.588, "shortest_bond_A": 2.423, "coordination": 8.8, "largest_shift_A": 0.12, "mean_PBEsol_born_charge_along_a_b_c_e": [2.64, 2.45, 2.33]}, "Ti": {"mean_bond_A": 1.953, "shortest_bond_A": 1.917, "coordination": 6.0, "largest_shift_A": 0.05, "mean_PBEsol_born_charge_along_a_b_c_e": [6.92, 7.03, 6.98]}, "O": {"largest_shift_A": 0.45, "mean_PBEsol_born_charge_along_a_b_c_e": [-3.13, -3.16, -3.15]}}, "framework's_bonds": {"ideal": 48, "lost": 0, "new": 0}, "valence_edge": {"over_the_mean_potential_at_the_oxygen_cores_eV": 121.91, "elements'_shares": {"O": 0.95}}, "conduction_edge": {"over_the_mean_potential_at_the_oxygen_cores_eV": 124.7, "elements'_shares": {"Ti": 0.94}}}, "changes": {"from": "perovskite SrTiO₃, stress-free", "1000 over the mean static permittivity": {"r²SCAN+rVV10": 0.7, "PBEsol": -1.2, "LDA": 3.4, "methods_agree_on_the_sign": "no"}, "the permittivity between fields of ±1 MV/cm along the most polarisable axis": {"r²SCAN+rVV10": -30.0, "PBEsol": -42.0, "LDA": -33.0, "methods_agree_on_the_sign": "yes"}, "the gap, in eV": {"r²SCAN+rVV10": 0.41, "PBEsol": 0.29, "LDA": 0.4, "HSE06": 0.45, "dielectric-dependent hybrid": 0.43, "methods_agree_on_the_sign": "yes"}}, "r²SCAN+rVV10_structure": {"cell_A": [[7.648, 0.0, -0.045], [0.0, 7.631, 0.0], [-0.045, 0.0, 7.652]], "fractional_positions": {"Ca": "0.9760 0.0000 0.0146; 0.9827 0.0000 0.5235; 0.0239 0.5000 0.9852; 0.4834 0.0000 0.0273; 0.4783 0.0000 0.5165; 0.5134 0.5000 0.9783; 0.5208 0.5000 0.4845", "Sr": "0.0110 0.5000 0.4860", "Ti": "0.2488 0.2483 0.2513; 0.2511 0.2483 0.7542; 0.2488 0.7517 0.2513; 0.2511 0.7517 0.7542; 0.7481 0.2485 0.2509; 0.7458 0.2487 0.7527; 0.7481 0.7515 0.2509; 0.7458 0.7513 0.7527", "O": "0.2916 0.2857 0.0000; 0.9998 0.2880 0.2075; 0.2189 0.0000 0.2019; 0.2136 0.2090 0.4991; 0.0022 0.2119 0.7861; 0.3011 0.0000 0.7795; 0.2916 0.7143 0.0000; 0.9998 0.7120 0.2075; 0.2838 0.5000 0.2905; 0.2136 0.7910 0.4991; 0.0022 0.7881 0.7861; 0.2151 0.5000 0.7308; 0.7089 0.2125 0.9978; 0.4998 0.2063 0.2860; 0.7992 0.0000 0.2726; 0.7812 0.2777 0.4979; 0.5014 0.2897 0.7096; 0.7222 0.0000 0.7080; 0.7089 0.7875 0.9978; 0.4998 0.7937 0.2860; 0.7032 0.5000 0.2240; 0.7812 0.7223 0.4979; 0.5014 0.7103 0.7096; 0.7825 0.5000 0.7905"}}, "notes_on_the_results": {"doubts": ["In r²SCAN+rVV10 and PBEsol a vibration that carries a dipole is so soft that the static permittivity along a (the most polarisable axis in PBEsol) is uncertain by more than 20%.", "The functionals differ more than twofold on the static permittivity along a (the most polarisable axis in PBEsol).", "The functionals differ more than twofold on the polarisation of its ions' shifts, so their static permittivities are for different states.", "In r²SCAN+rVV10 and PBEsol a field of 1 MV/cm seems to switch the cell to another polarisation or form, which may even lie slightly lower, so the permittivity between the fields includes that jump, and may not be reversible.", "In r²SCAN+rVV10, PBEsol and the LDA the cell is polar, so its permittivity may be a frozen ferroelectric's, and far from that at room temperature."]}, "run_times": ["a search with the learned potential PET-MAD, 3 runs (20 to 40 atoms): 93 to 167 s each on 16 vCPUs (AMD EPYC, Intel Xeon).", "PBEsol relaxation in VASP, 4 runs (40 atoms): 233 to 265 s each on 32 vCPUs (AMD EPYC, Intel Xeon).", "PBEsol forces on displaced atoms in VASP, 8 runs (40 atoms): 1,044 to 2,434 s each on 32 vCPUs (AMD EPYC, Intel Xeon).", "r²SCAN+rVV10 relaxation in VASP, 2 runs (40 atoms): 537 to 1,336 s each on 32 vCPUs (AMD EPYC).", "PBEsol permittivity and Born charges by perturbation theory in VASP, 2 runs (40 atoms): 1,143 to 2,022 s each on 32 vCPUs (AMD EPYC, Intel Xeon).", "r²SCAN+rVV10 forces on displaced atoms in VASP, 6 runs (40 atoms): 865 to 1,264 s each on 32 vCPUs (AMD EPYC).", "r²SCAN+rVV10 relaxation under constant forces in VASP, 5 runs (40 atoms): 878 to 1,563 s each on 32 vCPUs (AMD EPYC, Intel Xeon).", "r²SCAN+rVV10 levels on a fine mesh in VASP (40 atoms): 532 s on 32 vCPUs (Intel Xeon).", "PBEsol relaxation under constant forces in VASP, 2 runs (40 atoms): 695 to 767 s each on 32 vCPUs (AMD EPYC).", "PBEsol levels on a fine mesh in VASP, 2 runs (40 atoms): 341 to 577 s each on 32 vCPUs (AMD EPYC).", "LDA relaxation in VASP (40 atoms): 636 s on 32 vCPUs (Intel Xeon).", "LDA forces on displaced atoms in VASP, 2 runs (40 atoms): 832 to 1,163 s each on 32 vCPUs (AMD EPYC, Intel Xeon).", "LDA permittivity and Born charges by perturbation theory in VASP (40 atoms): 1,379 s on 32 vCPUs (AMD EPYC).", "LDA relaxation under constant forces in VASP, 2 runs (40 atoms): 478 to 588 s each on 32 vCPUs (AMD EPYC).", "LDA levels on a fine mesh in VASP (40 atoms): 602 s on 32 vCPUs (AMD EPYC).", "HSE06 single point in VASP, 3 runs (20 to 40 atoms): 371 to 925 s each on 32 vCPUs (AMD EPYC).", "dielectric-dependent hybrid single point in VASP (40 atoms): 684 s on 32 vCPUs (AMD EPYC).", "PBEsol relaxation in VASP, 4 runs (20 atoms): 103 to 316 s each on 16 vCPUs (AMD EPYC, Intel Xeon).", "PBEsol forces on displaced atoms in VASP, 4 runs (20 atoms): 582 to 1,289 s each on 16 vCPUs (AMD EPYC).", "r²SCAN+rVV10 relaxation in VASP, 3 runs (20 atoms): 293 to 1,237 s each on 16 vCPUs (AMD EPYC).", "PBEsol permittivity and Born charges by perturbation theory in VASP, 2 runs (20 atoms): 872 to 1,308 s each on 16 vCPUs (AMD EPYC).", "r²SCAN+rVV10 forces on displaced atoms in VASP, 6 runs (20 atoms): 498 to 1,066 s each on 16 vCPUs (AMD EPYC, Intel Xeon).", "LDA relaxation in VASP, 2 runs (20 atoms): 141 to 856 s each on 16 vCPUs (AMD EPYC).", "LDA forces on displaced atoms in VASP, 4 runs (20 atoms): 135 to 623 s each on 16 vCPUs (AMD EPYC).", "PBEsol levels on a fine mesh in VASP, 2 runs (20 atoms): 107 to 176 s each on 16 vCPUs (AMD EPYC, Intel Xeon)."]}